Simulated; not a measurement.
{"formula": "C16H24CoN6O12", "space_group": "P-1", "property": "Bader charges", "method": {"name": "r²SCAN+rVV10, with Bader's analysis of the density", "program": "our DFT code", "known_error": "In our tests on over 100 crystals, our DFT code's and VASP's mean charges of an element differed by 0.01 e in the median, and by about 0.3 e at most, in perchlorates, where our DFT code's match a calculation with all the electrons."}, "notes": ["Sites are numbered by element in the order of the structure's list, and are given only where an element's atoms differ by 0.05 e or more.", "A Bader charge is not an oxidation state: in a salt it's usually smaller, and in an alloy it also counts how the atoms share the space.", "Our own script averages the atoms' charges, and gives any maximum of the density on a bond between two like atoms of a non-metal or metalloid to those atoms.", "The remaining notes are on the crystal's structure and ground state.", "Without a U, the gap in r²SCAN+rVV10 of a compound with moments on an open d shell can be several times too narrow.", "r²SCAN+rVV10 can choose the wrong magnetic order, or give one to a crystal that really has none."], "caution": "The crystal's structure or ground state is in some doubt; see the notes after the results.", "structure": {"cell": {"a": 6.742, "b": 8.709, "c": 9.162, "alpha": 86.03, "beta": 76.21, "gamma": 90.68}, "sites": [["N", "2i", 0.1722, 0.0039, 0.1589], ["N", "2i", 0.3233, 0.4585, 0.2161], ["N", "2i", 0.3673, 1, 0.3197], ["H", "2i", 0.019, 0.5228, 0.2692], ["H", "2i", 0.0997, 0.7479, 0.5442], ["H", "2i", 0.103, 0.4408, 0.0921], ["H", "2i", 0.1769, 0.6327, 0.1153], ["H", "2i", 0.2079, 0.1946, 0.7794], ["H", "2i", 0.2449, 0.2497, 0.9349], ["H", "2i", 0.2535, 0.504, 0.4435], ["H", "2i", 0.4032, 0.6499, 0.3194], ["H", "2i", 0.4434, 0.874, 0.1203], ["H", "2i", 0.4169, 0.6661, 0.8218], ["H", "2i", 0.4844, 0.9687, 0.3689], ["H", "2i", 0.484, 0.5261, 0.6384], ["Co", "1a", 0, 0, 0], ["C", "2i", 0.0877, 0.0928, 0.2735], ["C", "2i", 0.1062, 0.8367, 0.7315], ["C", "2i", 0.1449, 0.5166, 0.1702], ["C", "2i", 0.183, 0.1688, 0.5175], ["C", "2i", 0.2088, 0.0916, 0.3761], ["C", "2i", 0.3409, 0.9494, 0.1895], ["C", "2i", 0.3771, 0.5255, 0.3424], ["C", "2i", 0.4494, 0.3632, 0.1343], ["O", "2i", 0.03, 0.254, 0.5515], ["O", "2i", 0.1477, 0.1981, 0.8882], ["O", "2i", 0.181, 0.8595, 0.8398], ["O", "2i", 0.195, 0.7543, 0.6232], ["O", "2i", 0.3104, 0.1458, 0.5958], ["O", "2i", 0.4242, 0.3074, 0.0188]], "relaxed_in": "r²SCAN+rVV10", "starting_structure": "a measured one from the Crystallography Open Database"}, "values": {"mean_charges_e": {"N": -1.31, "H": 0.26, "Co": 1.43, "C": 0.95, "O": -1.25}, "charges_of_unlike_sites_e": {"H1": 0.06, "H2": 0.66, "H3": 0.05, "H4": 0.07, "H5": 0.64, "H6": 0.65, "H7": 0.05, "H8": 0.04, "H9": 0.19, "H10": 0.1, "H11": 0.55, "H12": 0.06, "C1": 0.46, "C2": 1.7, "C3": 0.32, "C4": 1.78, "C5": 0.44, "C6": 1.09, "C7": 0.35, "C8": 1.5}, "mean_basin_volumes_Å3": {"N": 12.3, "H": 4.8, "Co": 9.4, "C": 7.4, "O": 16.6}}, "ground_state": {"method": "r²SCAN+rVV10", "program": "our DFT code", "energy_above_hull_meV_per_atom": 147, "magnetic_order": "ferromagnetic", "kind_of_order_is_decided_in_this_method": false}, "notes_on_the_results": {"notes": ["The remaining notes are on the crystal's structure and ground state.", "Its volume ends 9% smaller than in the measured structure from which it began. The calculation leaves out thermal and zero-point expansion.", "The magnetic order is undecided, since the lowest states are too close to rank with confidence."]}, "run_times": {"this_property": ["Our DFT code, r²SCAN+rVV10 single point with Bader charges (59 atoms, 90 k-points, spin-polarised): 3.1 min on 16 vCPUs (AMD EPYC)."]}}